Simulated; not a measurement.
{"material": "amorphous SiO₂/largely crystalline HfO₂ with an oxide layer of 50% La and 50% Ta", "family": "dipole layers between amorphous silica and largely crystalline hafnia", "design": {"dopant": "La", "codopant": "Ta", "share": 50}, "added_cations_1e14_per_cm2": {"La": 3.63, "Ta": 3.63}, "method": "Learned potentials made this structure. NEP89 quenched the two films, and PET-MAD relaxed them, and then, with every mass set to 25 u, melted the middle of the stack at 5000 K, held it at 3200 K for 4.5 ps, cooled it to 1400 K in 9 ps and then to 100 K, and relaxed it. r²SCAN at 500 eV (PAW, Γ point, dipole correction) then relaxed it for up to 12 steps, towards 0.12 eV/Å. Atoms tagged 0 stayed where the potentials put them, and those tagged 2 moved as one body. The undoped stacks' and crystalline oxides' values were calculated beforehand in the DFT code, with the same PAW files. A threshold shift is the vacuum step of a blank, which is the same stack with a layer of HfO₂, less this stack's.", "check_against_measurements": "This method missed its check: for six elements, differences between mean shifts were 0.32 V off, where 0.25 was allowed and predicting no change gives 0.44. That supports a large change's direction, and not its size. The other quantities are unchecked.", "limits": "There is no silicon channel, gate metal or fixed charge, and the layer was put at the interface by hand. The potentials have no explicit long-range electrostatics. PET-MAD's energies favour large dipoles more than r²SCAN's do, so it probably exaggerates differences between layers. The slab's free faces can set its gap. The melt's height is fixed by an assumed volume for each oxide, which the added thickness mostly repeats.", "note": "This is one small glass. Its step scatters from glass to glass by 0.6 to 1.2 V, depending on the layer, so only the mean of many is a prediction. A state's shares are as the DFT code divides it among the atoms, and another division would give other shares.", "zero_of_the_shifts": "The blank only adds HfO₂ to HfO₂, which should shift nothing, yet its vacuum step lies 0.26 ± 0.05 V from that of the stack with no layer, for an unknown cause. So the zero of these shifts is unsure by about that much, and those from the blank were mostly more negative than the measured ones.", "threshold_shift_of_all_cells_V": {"mean": -0.384, "standard_error": 0.066, "cells": 128, "mean_from_the_stack_with_no_layer": -0.119}, "r2SCAN": {"vacuum_step_hafnia_less_silica_eV": -0.104, "slab_gap_eV": 3.71, "highest_filled_state_shares": {"O": 0.95, "Si": 0.0, "Hf": 0.04, "La": 0.0, "Ta": 0.0}, "lowest_empty_state_shares": {"O": 0.35, "Si": 0.0, "Hf": 0.13, "La": 0.05, "Ta": 0.47}, "threshold_shift_V": -1.185, "largest_force_left_eV_per_angstrom": 0.062, "dopants": {"La": {"effective_coordination_number": 5.24, "oxygen_bond_angstrom": 2.413, "share_of_its_oxygens_on_Si": 0.19, "share_of_its_oxygens_on_Hf": 0.76}, "Ta": {"effective_coordination_number": 4.45, "oxygen_bond_angstrom": 1.899, "share_of_its_oxygens_on_Si": 0.12, "share_of_its_oxygens_on_Hf": 0.62}}, "Si_O_Si_bridges": 45, "oxygens_on_one_Si": 6, "O_O_bonds": 0}, "structure_from_the_learned_potentials": {"cell_angstrom": [10.5, 10.5, 30.0], "elements": "O O O Si O Si Si Si Si O O O Si O O Si O O Si O Si O O Si O Si O Si O Si O O O O O Si O O Si O Si O O O O O O Si O O O O O O O Si O Si Si Si Si O Si O O O O O Si O O O O Hf O Hf Hf O O O O O O O O O Hf Hf O O O Hf O Hf O O O O Hf O Hf O O O Hf O Hf Hf O O O O Hf Hf Hf O Hf Hf O Hf O O O Hf Hf Hf O O O Hf O Hf O O O O O O O O Hf O O O La O O O Ta O O O La Ta O La La O O O O O Ta O Ta O O O", "tags": "101001111001011111000011000010001111110101010010000100011110101101010100221221221222211121211122222122112111212212211112111122121221112121111222111111111111111111111111", "positions_angstrom": [[2.995, 5.237, 10.231], [8.64, 5.703, 7.731], [2.202, 9.767, 9.251], [5.654, 4.928, 6.921], [6.681, 10.021, 9.03], [6.164, 1.041, 9.295], [1.886, 2.589, 14.171], [3.284, 6.389, 11.325], [1.666, 4.826, 9.405], [6.353, 4.644, 8.367], [8.553, 8.902, 7.612], [1.677, 2.021, 12.688], [1.719, 0.686, 8.712], [8.262, 0.528, 12.188], [5.636, 3.66, 19.674], [9.347, 9.868, 11.764], [4.833, 0.921, 10.216], [0.375, 10.366, 11.984], [2.967, 1.622, 6.142], [2.766, 3.223, 5.832], [8.082, 9.222, 9.11], [2.188, 3.916, 8.2], [7.207, 7.937, 10.016], [1.61, 0.824, 11.612], [8.873, 7.211, 5.584], [7.969, 4.474, 8.578], [9.904, 9.843, 5.572], [2.728, 4.519, 6.785], [9.392, 2.734, 11.607], [0.227, 0.651, 6.112], [0.451, 7.987, 6.953], [4.494, 1.259, 5.649], [7.154, 2.841, 12.818], [9.227, 9.697, 10.116], [8.544, 4.634, 10.095], [3.034, 8.439, 9.423], [1.469, 1.454, 10.115], [1.017, 1.883, 15.343], [8.563, 2.838, 6.19], [3.007, 10.492, 11.788], [8.208, 5.837, 6.16], [7.231, 1.913, 10.168], [2.876, 1.287, 7.737], [5.306, 0.804, 12.907], [8.455, 3.114, 7.803], [5.592, 3.574, 6.056], [2.46, 5.932, 12.65], [9.53, 8.482, 6.399], [0.432, 0.506, 7.728], [6.58, 5.996, 6.113], [1.726, 0.815, 5.45], [2.554, 7.743, 10.806], [4.114, 5.325, 7.046], [0.811, 6.047, 8.739], [7.326, 1.817, 5.774], [1.026, 5.501, 13.318], [5.455, 9.22, 11.783], [4.588, 0.192, 11.616], [5.68, 8.008, 10.601], [1.43, 6.865, 7.487], [7.896, 2.048, 11.67], [1.761, 5.754, 6.336], [9.788, 4.203, 11.075], [0.646, 3.982, 10.27], [8.563, 4.352, 5.504], [4.916, 6.713, 11.318], [5.712, 1.647, 7.888], [4.643, 8.548, 9.472], [5.797, 2.002, 6.317], [10.242, 5.232, 12.284], [2.737, 7.598, 8.118], [9.898, 2.016, 5.808], [8.183, 3.133, 22.736], [9.657, 10.132, 24.121], [5.96, 5.721, 17.506], [9.659, 3.132, 24.121], [1.82, 8.382, 23.018], [2.185, 8.638, 20.784], [0.453, 4.88, 24.488], [2.933, 6.632, 22.733], [5.93, 10.042, 17.65], [5.654, 6.634, 22.539], [8.512, 1.383, 24.549], [3.261, 4.882, 24.547], [8.181, 6.635, 22.737], [2.404, 0.488, 17.59], [3.685, 3.369, 19.541], [5.888, 5.809, 19.548], [0.452, 8.383, 24.491], [7.795, 8.503, 21.002], [5.653, 10.132, 22.54], [2.289, 0.027, 19.691], [7.081, 10.363, 15.127], [3.185, 7.426, 19.537], [0.406, 3.131, 22.533], [5.701, 1.382, 24.496], [2.935, 3.132, 22.732], [8.512, 8.384, 24.55], [4.407, 3.131, 24.123], [10.013, 8.058, 19.906], [7.07, 1.384, 23.025], [3.26, 1.383, 24.546], [3.867, 5.527, 19.509], [5.961, 7.842, 14.226], [7.072, 4.883, 23.023], [8.999, 8.614, 12.668], [8.9, 6.532, 20.651], [9.31, 10.043, 20.581], [0.404, 10.131, 22.534], [7.218, 5.074, 20.979], [0.404, 6.633, 22.534], [8.513, 4.885, 24.548], [8.065, 5.166, 17.224], [7.068, 8.384, 23.026], [1.822, 4.881, 23.018], [1.536, 1.392, 20.931], [0.378, 3.023, 20.283], [0.512, 0.913, 17.071], [9.325, 1.665, 20.511], [4.404, 10.132, 24.124], [0.315, 10.248, 19.015], [9.862, 6.331, 17.206], [8.087, 10.245, 18.999], [4.058, 10.015, 16.888], [1.821, 1.383, 23.017], [9.657, 6.633, 24.12], [9.365, 4.108, 16.001], [5.701, 4.882, 24.493], [4.716, 1.416, 16.468], [4.404, 6.631, 24.123], [5.656, 3.132, 22.539], [0.048, 8.117, 17.918], [6.866, 1.367, 20.927], [4.49, 7.925, 16.583], [3.259, 8.382, 24.545], [9.65, 4.637, 20.435], [0.452, 1.383, 24.488], [3.884, 1.331, 19.764], [1.778, 7.159, 18.098], [3.685, 9.262, 18.796], [7.645, 3.106, 20.272], [2.932, 10.133, 22.734], [8.181, 10.133, 22.737], [5.7, 8.382, 24.498], [0.955, 4.724, 16.708], [3.439, 2.751, 14.542], [0.652, 2.693, 18.256], [3.444, 3.627, 17.525], [7.741, 10.169, 17.146], [6.421, 3.489, 15.935], [5.213, 7.639, 19.93], [1.28, 4.114, 14.162], [8.162, 2.544, 14.852], [4.561, 3.197, 16.036], [8.456, 8.519, 16.884], [9.089, 7.617, 14.683], [5.756, 10.012, 20.094], [7.885, 6.398, 18.958], [0.37, 9.44, 16.457], [0.567, 6.48, 14.489], [8.942, 1.07, 16.671], [7.42, 6.168, 15.499], [5.751, 9.705, 13.981], [2.056, 4.103, 20.524], [5.484, 6.577, 15.795], [4.335, 5.223, 15.324], [4.171, 9.828, 14.84], [7.996, 3.552, 18.414]]}, "structure_after_r2SCAN": {"cell_angstrom": [10.5, 10.5, 30.0], "elements": "O O O Si O Si Si Si Si O O O Si O O Si O O Si O Si O O Si O Si O Si O Si O O O O O Si O O Si O Si O O O O O O Si O O O O O O O Si O Si Si Si Si O Si O O O O O Si O O O O Hf O Hf Hf O O O O O O O O O Hf Hf O O O Hf O Hf O O O O Hf O Hf O O O Hf O Hf Hf O O O O Hf Hf Hf O Hf Hf O Hf O O O Hf Hf Hf O O O Hf O Hf O O O O O O O O Hf O O O La O O O Ta O O O La Ta O La La O O O O O Ta O Ta O O O", "tags": "101001111001011111000011000010001111110101010010000100011110101101010100221221221222211121211122222122112111212212211112111122121221112121111222111111111111111111111111", "positions_angstrom": [[2.981, 5.234, 10.23], [8.64, 5.703, 7.731], [2.212, 9.769, 9.237], [5.654, 4.928, 6.921], [6.681, 10.021, 9.03], [6.152, 1.038, 9.298], [1.857, 2.619, 14.144], [3.285, 6.388, 11.322], [1.657, 4.82, 9.405], [6.353, 4.644, 8.367], [8.553, 8.902, 7.612], [1.632, 2.062, 12.654], [1.719, 0.686, 8.712], [8.239, 0.524, 12.151], [5.576, 3.732, 19.659], [9.334, 9.868, 11.754], [4.806, 0.904, 10.188], [0.356, 10.38, 11.984], [2.967, 1.622, 6.142], [2.766, 3.223, 5.832], [8.082, 9.222, 9.11], [2.188, 3.916, 8.2], [7.205, 7.936, 10.001], [1.586, 0.84, 11.613], [8.873, 7.211, 5.584], [7.969, 4.474, 8.578], [9.904, 9.843, 5.572], [2.728, 4.519, 6.785], [9.378, 2.73, 11.582], [0.227, 0.651, 6.112], [0.451, 7.987, 6.953], [4.494, 1.259, 5.649], [7.15, 2.856, 12.802], [9.234, 9.69, 10.103], [8.532, 4.641, 10.091], [3.044, 8.442, 9.415], [1.448, 1.452, 10.104], [0.978, 1.894, 15.292], [8.563, 2.838, 6.19], [2.982, 10.51, 11.785], [8.208, 5.837, 6.16], [7.205, 1.928, 10.161], [2.876, 1.287, 7.737], [5.291, 0.821, 12.876], [8.455, 3.114, 7.803], [5.592, 3.574, 6.056], [2.448, 5.946, 12.639], [9.53, 8.482, 6.399], [0.432, 0.506, 7.728], [6.58, 5.996, 6.113], [1.726, 0.815, 5.45], [2.565, 7.747, 10.795], [4.114, 5.325, 7.046], [0.811, 6.047, 8.739], [7.326, 1.817, 5.774], [1.011, 5.526, 13.307], [5.425, 9.222, 11.75], [4.565, 0.2, 11.602], [5.675, 8.008, 10.589], [1.43, 6.865, 7.487], [7.879, 2.05, 11.662], [1.761, 5.754, 6.336], [9.779, 4.2, 11.067], [0.622, 3.969, 10.24], [8.563, 4.352, 5.504], [4.915, 6.703, 11.292], [5.712, 1.647, 7.888], [4.651, 8.534, 9.44], [5.797, 2.002, 6.317], [10.245, 5.234, 12.26], [2.737, 7.598, 8.118], [9.898, 2.016, 5.808], [8.089, 3.222, 22.705], [9.563, 10.221, 24.09], [5.951, 5.757, 17.459], [9.565, 3.221, 24.09], [1.726, 8.471, 22.987], [2.112, 8.721, 20.764], [0.359, 4.969, 24.458], [2.839, 6.721, 22.702], [5.858, 10.085, 17.605], [5.56, 6.723, 22.508], [8.418, 1.472, 24.518], [3.167, 4.971, 24.516], [8.087, 6.724, 22.706], [2.337, 0.503, 17.56], [3.637, 3.432, 19.491], [5.835, 5.869, 19.499], [0.358, 8.472, 24.46], [7.713, 8.593, 20.975], [5.559, 10.221, 22.509], [2.218, 0.09, 19.667], [7.065, 10.386, 15.104], [3.136, 7.484, 19.555], [0.312, 3.22, 22.502], [5.607, 1.47, 24.465], [2.841, 3.221, 22.702], [8.418, 8.473, 24.519], [4.313, 3.22, 24.092], [9.935, 8.15, 19.901], [6.976, 1.472, 22.994], [3.166, 1.472, 24.515], [3.813, 5.587, 19.409], [5.947, 7.864, 14.19], [6.978, 4.972, 22.992], [8.991, 8.614, 12.65], [8.844, 6.615, 20.652], [9.212, 10.133, 20.571], [0.31, 10.22, 22.503], [7.154, 5.166, 20.949], [0.31, 6.722, 22.503], [8.419, 4.974, 24.518], [8.067, 5.262, 17.23], [6.974, 8.472, 22.995], [1.728, 4.969, 22.987], [1.465, 1.465, 20.889], [0.318, 3.102, 20.244], [0.465, 0.974, 17.048], [9.271, 1.75, 20.482], [4.31, 10.22, 24.093], [0.247, 10.316, 18.973], [9.846, 6.428, 17.176], [8.003, 10.354, 18.984], [3.991, 10.026, 16.86], [1.727, 1.471, 22.986], [9.563, 6.722, 24.09], [9.374, 4.173, 16.026], [5.607, 4.97, 24.462], [4.62, 1.442, 16.441], [4.31, 6.72, 24.092], [5.562, 3.22, 22.508], [0.015, 8.212, 17.929], [6.812, 1.444, 20.899], [4.454, 7.933, 16.53], [3.165, 8.471, 24.514], [9.598, 4.724, 20.416], [0.358, 1.472, 24.458], [3.824, 1.384, 19.712], [1.72, 7.225, 18.116], [3.624, 9.292, 18.767], [7.59, 3.189, 20.257], [2.838, 10.221, 22.703], [8.087, 10.222, 22.706], [5.606, 8.471, 24.467], [0.973, 4.828, 16.702], [3.417, 2.774, 14.473], [0.63, 2.757, 18.218], [3.412, 3.674, 17.461], [7.674, 10.233, 17.134], [6.391, 3.48, 15.88], [5.154, 7.684, 19.928], [1.254, 4.144, 14.153], [8.197, 2.622, 14.843], [4.53, 3.215, 15.981], [8.402, 8.586, 16.914], [9.102, 7.706, 14.731], [5.692, 10.087, 20.066], [7.848, 6.473, 18.941], [0.314, 9.48, 16.416], [0.557, 6.524, 14.46], [8.907, 1.107, 16.639], [7.429, 6.219, 15.48], [5.732, 9.725, 13.965], [2.005, 4.175, 20.472], [5.465, 6.598, 15.752], [4.316, 5.248, 15.272], [4.149, 9.848, 14.813], [7.941, 3.637, 18.405]]}, "run_times": ["melt and quench of 2 cells with the learned potential PET-MAD, 64 runs (168 atoms): 2,310 to 6,753 s each on 4 vCPUs (AMD EPYC, Intel Xeon).", "r²SCAN relaxation, 128 runs (168 atoms): 128 to 709 s each on 16 vCPUs (AMD EPYC, Intel Xeon).", "HSE06 single point, 4 runs (168 atoms): 451 to 754 s each on 16 vCPUs (AMD EPYC)."]}